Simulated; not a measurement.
{"formula": "Sc3Mg3PdPt2", "space_group": "P-62m", "property": "optical response and colour of a metal", "method": {"name": "r²SCAN", "program": "dft", "known_error": "In our tests on 21 metals, its reflectance near 633 nm missed the measured one by 4 percentage points in the median, but by 19 to 28 in copper, TiN and AuAl₂, and in an earlier test by 38 in VN."}, "notes": ["The spectrum is that of independent particles, without local fields or spin–orbit coupling. The free electrons' damping isn't calculated, but taken as 0.1 eV. The transitions between bands are smeared by 0.1 eV, and their lifetimes, which would smooth peaks and dips, are left out.", "A reflectance is a flat surface's at normal incidence, and the colour is that of its mirror reflection in daylight. They and ε are means over polarisations. The film is free-standing and has that mean ε, and the sunlight is AM1.5G. The sphere is far smaller than the wavelength, and a value for a range is a mean over photon energy.", "The lowest plasmon is taken as the first energy at which ε₁ rises through zero with an ε₂ under 2, or under 5 if that zero is sharp. The strongest peak of energy loss can lie far higher. Over 8 eV ε₁ often grazes zero, so the plasmon can be many eV wide, and another zero could have counted. Its energy hasn't been tested against measurement."], "values": {"unscreened_plasma_energy_of_free_electrons_eV": 3.25, "least_unscreened_plasma_energy_over_polarisations_eV": 2.65, "polarisation_of_plasmon_and_onset": "along c", "lowest_plasmon_eV": 10.81, "interband_onset_eV": null, "reflectance_percent": {"450 nm": 49, "550 nm": 60, "633 nm": 63, "650 nm": 63}, "permittivity_at_633_nm": {"ε1": -9.1, "ε2": 18}, "interband_ε2": {"0.5 eV": 108, "0.75 eV": 60, "1 eV": 35, "1.25 eV": 20, "1.5 eV": 21, "2 eV": 17, "3 eV": 8.4, "5 eV": 6.3}, "plasmonic_quality_−ε1/ε2_at_633_nm": 0.5, "colour_CIELAB": {"L*": 82, "a*": -1, "b*": 10, "C*": 10}, "sunlight_absorbed_by_an_opaque_piece_percent": 36, "daylight_through_a_10_nm_film_percent": 31, "width_of_hyperbolic_range_eV": 0.0, "absorption_of_a_small_sphere_in_water_um2_per_um3": {"400 to 700 nm": 24, "700 to 1350 nm": 5.6}, "mean_interband_ε2_from_800_to_2500_nm": 42}, "structure": {"cell": {"a": 7.185, "c": 3.806}, "sites": [["Sc", "3f", 0.4131, 0, 0], ["Mg", "3g", 0.747, 0, 0.5], ["Pd", "1a", 0, 0, 0], ["Pt", "2d", "1/3", "2/3", 0.5]], "relaxed_in": "r²SCAN", "starting_structure": "a calculated one from the Open Quantum Materials Database"}, "ground_state": {"method": "r²SCAN", "program": "dft", "energy_above_hull_meV_per_atom": 14, "magnetic_order": "none"}, "notes_on_the_results": {"notes": ["The free electrons' plasma energy is 3.25 eV (2.7 across c and 4.2 along c). The plasmon is given for light polarised along c, where the crystal conducts best. That polarisation's ε₁ first rises through zero at 3.22 eV, but with an ε₂ of 9.6 that is too damped to count as a plasmon. The lowest zero that is sharp, or has little loss, is the plasmon at 10.81 eV.", "Up to 8 eV, the mean ε₂ of the transitions between bands has a local peak of 12 at 3.6 eV. For light polarised along c, the ε₂ of the transitions between bands is already over 1 at 0.3 eV, the lowest energy that is looked at, so no onset is given. A clear window, in which it stays under 1 just above the plasmon, is looked for only where the plasmon lies under 5 eV.", "At 633 nm, depending on the polarisation, it reflects 65% across c and 60% along c, a contrast of 6 points by the unrounded values.", "Between 0.5 and 5 eV, a small sphere of it in water absorbs with its most prominent peak at 3.08 eV, where its cross-section for each volume is 37 μm² per μm³ and ε is −1.0 + 7.2i. By 5 eV that cross-section has risen further, to 82. The sphere's plasmon needs ε₁ near −3.5 and a small ε₂."]}, "run_times": {"this_property": ["r²SCAN single point with independent-particle optics (9 atoms, 432 k-points, 141 bands, k·p interpolation between the k-points): 1.7 min on 4 vCPUs (AMD EPYC)."]}}